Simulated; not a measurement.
{"formula": "NbFeGa", "space_group": "P-62m", "property": "magnetic moments under pressure", "method": {"name": "r²SCAN, from cells of slightly less and more volume with the shape and atoms relaxed, at 0 K", "program": "dft", "known_error": "In our tests of r²SCAN on three strongly magnetic metals, the net moment's fall with pressure was within 12% of the measured one in two of them, but three times too small in YFe₂, and in 29 crystals whose d ln m/d ln V was 1 or more, another meta-GGA found no magnetic order in half, and typically differed by a factor of two in the rest."}, "notes": ["The remaining notes are on the crystal's structure and ground state.", "r²SCAN puts the magnetic metals Cr, Fe and Co too low in energy beside many of their compounds, so one that has been made can seem unstable, most of all where that element is among its competing phases.", "r²SCAN can give a metal moments that are too large, or that the real one lacks, and can choose the wrong order."], "caution": "The crystal's structure or ground state is in some doubt; see the notes after the results.", "structure": {"cell": {"a": 7.048, "c": 3.032}, "sites": [["Nb", "3f", 0.3777, 0, 0], ["Fe", "1a", 0, 0, 0], ["Fe", "2d", "1/3", "2/3", 0.5], ["Ga", "3g", 0.7137, 0, 0.5]], "relaxed_in": "r²SCAN", "starting_structure": "a calculated one from the Alexandria database"}, "values": {"log_moment_slope_with_log_volume": 2.78, "hydrostatic_bulk_modulus_GPa": 146}, "ground_state": {"method": "r²SCAN", "program": "dft", "energy_above_hull_meV_per_atom": 142, "magnetic_order": "antiferromagnetic"}, "notes_on_the_results": {"notes": ["With 2% less and more volume (steps of 0.02 in ln V), and the shape and atoms relaxed, in the same magnetic order, the pressure changes by +3.04 and −2.79 GPa, which is a bulk modulus of 146 GPa. Each 1% of volume changes a by 0.36% and c by 0.29%.", "The integral of the spin density's size, which is 0.86 μB per atom, changes by −5.76% when squeezed and by +5.38% when stretched, so d ln m/d ln V is 2.78.", "The remaining notes are on the crystal's structure and ground state.", "In its magnetic order, a distortion shifts atoms by up to 0.07 Å, which is averaged out in the structure that is given."]}, "run_times": {"this_property": ["r²SCAN relaxation in a fixed cell, 5 runs (18 atoms, 392 k-points, spin-polarised): from 43 s (1 step) to 2.2 min (5 steps) on 16 vCPUs, summing to 5.8 min."]}}